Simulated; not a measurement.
{"formula": "CdZnTe2", "space_group": "I-42d", "property": "lattice thermal conductivity", "of": {"temperature_K": 600}, "method": {"name": "the phonons' Boltzmann equation with three-phonon, four-phonon and isotope scattering, and wave-like tunnelling between branches, on forces from r²SCAN+rVV10", "program": "Our DFT code, phono3py 4.13 and FourPhonon 1.3, with our own scripts for the force constants", "known_error": "In our tests near 300 K, some in PBEsol, crystals that were too anharmonic for this method or had imaginary modes came out at 0.3 to 4 times the measured value."}, "notes": ["Cd and Zn are ordered here on sites with like surroundings, over which a real sample may mix them at random. The conductivity is the ordered model's. Scattering by disorder is left out, so the disordered alloy's may be several times lower, above all where it mixes unlike masses.", "Wavevectors q are in the reciprocal axes of the conventional cell.", "The values leave out spin–orbit coupling.", "The remaining notes are on the crystal's structure and ground state.", "Only estimates put some other structures of this formula higher, so one may still be lower. They rest partly on a stored DFT result in VASP's r²SCAN+rVV10, shifted by a fit to the scale of our DFT code's r²SCAN+rVV10, and partly on a structure that a learned potential relaxed, and DFT didn't.", "The gap in r²SCAN+rVV10 is typically 20 to 30% too narrow, by our tests.", "With spin–orbit coupling a gap in r²SCAN+rVV10 is usually too narrow, so it needn't be nearer the real one than the gap without."], "caution": "Some of these results are doubtful; see the notes after them.", "values": {"conductivity_W_per_m_K": null}, "structure": {"cell": {"a": 6.321, "c": 12.476}, "sites": [["Cd", "4a", 0, 0, 0], ["Zn", "4b", 0, 0, 0.5], ["Te", "8d", 0.2745, 0.25, 0.125]], "relaxed_in": "r²SCAN+rVV10", "starting_structure": "a calculated one from the Materials Project"}, "ground_state": {"method": "r²SCAN+rVV10", "program": "our DFT code", "energy_above_hull_meV_per_atom": 4, "magnetic_order": "none"}, "notes_on_the_results": {"notes": ["The conductivity isn't settled, since in displacements as large as thermal motion's at 600 K the cubic forces are 32.2% of the harmonic ones, and we trust force constants of the lattice at rest only up to 30%. Its phonons' widths are on average 4.1% of their frequencies. The fitted force constants give no imaginary phonon.", "The solution itself came to 2.29 W/(m K), as a mean over directions. That and the figures below may be far off, and count as no values. In our tests, crystals that were too anharmonic mostly came out at 0.4 to 0.9 times their measured conductivities, but CuI at 4 times. The force constants were fitted to the forces in 140 randomly displaced supercells, with Born charges found by perturbation theory in our DFT code with r²SCAN.", "By direction, the solution came to 2.34 W/(m K) in the plane of a and b, and 2.18 along c.", "The heat capacity is 1.32 MJ/(m³ K). In displacements as large as classical thermal motion's, the cubic forces are 32% of the harmonic ones. The strongest bonds set that figure, which says little of a loosely held atom. Over all the modes, most of which carry little heat, the phonons' widths are on average 4.1% of their frequencies, and would be 2.0% without four-phonon scattering. Four-phonon collisions make 33% of the scattering of those that carry the heat.", "Half of the heat is carried by phonons below 24 cm⁻¹, and nine tenths below 73, in a spectrum that reaches 196 and whose widest gap runs from 158 to 169. Half is carried by free paths of over 75 nm, in modes that hold 0.56% of the heat capacity. Half is carried by phonons that are faster than 1.8 km/s, and half by those that live longer than 34 ps. These medians follow whichever modes still carry the heat, so more scattering can raise them.", "By frequency, in steps of 10 cm⁻¹ from zero, the shares of the heat are 9, 32, 23, 13, 5, 5, 3, 3, 2 and 1%, with 4% above 100. By branch, counted from the lowest at each wavevector, the first 6 carry 29, 27, 20, 2, 2 and 2%, and the other 18 together 17%.", "These are the 8 modes with the largest shares of the heat on this mesh of 1,210 wavevectors, each with its number of equivalent wavevectors, its frequency, speed and lifetime, and their joint share: branch 3 at q = (1/11, 0, 0), ×4, 16 cm⁻¹, 3.3 km/s, 130 ps, 6.2%; branch 1 at q = (1/11, 0, 0), ×4, 9 cm⁻¹, 1.9 km/s, 220 ps, 3.4%; branch 2 at q = (1/11, 0, 0), ×4, 10 cm⁻¹, 2.0 km/s, 190 ps, 3.2%; branch 2 at q = (1/11, 0, 1/5), ×8, 15 cm⁻¹, 2.0 km/s, 94 ps, 3.2%; branch 3 at q = (0, 0, 1/5), ×2, 17 cm⁻¹, 3.2 km/s, 120 ps, 3.2%; branch 3 at q = (1/11, 1/11, 0), ×4, 24 cm⁻¹, 3.5 km/s, 64 ps, 3.0%; branch 3 at q = (1/11, 0, 1/5), ×8, 26 cm⁻¹, 3.4 km/s, 29 ps, 2.8%; branch 2 at q = (1/11, 1/11, 1/5), ×8, 14 cm⁻¹, 1.6 km/s, 120 ps, 2.1%. The modes nearest Γ also stand for the longer waves that the mesh misses, so their shares, and those of the lowest frequencies, depend on the mesh. The four-phonon rates are sampled at random, so the lifetime and share of a mode that is scattered mostly that way can be far off.", "It would be 57% higher without four-phonon scattering, the same with one isotope of each element, and the same by relaxation times, which treat every collision as resisting the flow. Tunnelling between modes gives 6% of it, or 0.13 W/(m K), which is left out of the shares of the heat above. Tunnelling isn't calculated again for any figure in grains, with one isotope or without four-phonon scattering. Our own correction for the longest sound waves, which phono3py's mesh samples poorly, gives 14% of the conductivity. In grains of 100 nm, whose walls scatter every phonon, it is 1.34 W/(m K), or 59% as much.", "At 600 K its phonons are strongly damped. Heat then also shifts their frequencies, which is left out, and can change the value by a third or more.", "A separate calculation of its harmonic spectrum, by frozen waves, found no imaginary mode at its own wavevectors."]}, "run_times": {"this_property": ["Drawing of randomly displaced supercells: 1 s on 4 vCPUs (AMD EPYC).", "Our DFT code, r²SCAN+rVV10 single point, 128 runs: from 6 s (24 atoms, 12 k-points) to 24 s (40 atoms, 16 k-points) on 16 vCPUs (AMD EPYC), summing to 27 min.", "Our DFT code, r²SCAN+rVV10 single point, 16 runs (24 atoms, 9 k-points): 18 to 26 s each on 4 vCPUs (AMD EPYC), summing to 5.8 min.", "Our DFT code, r²SCAN DFPT permittivity and Born charges with their ground state (8 atoms, 5×5×5 k-mesh, 7×7×7 k-mesh for the density and further k-points of its own for the field's response): 55 s on 16 vCPUs (AMD EPYC).", "phono3py and FourPhonon, phonon Boltzmann transport with three-phonon scattering and randomly sampled four-phonon processes, after a fit of force constants to given forces (8 atoms, 1,210 three-phonon q-points): 2.1 min on 16 vCPUs (AMD EPYC).", "Together these used 8.5 vCPU-hours."]}}